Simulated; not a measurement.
{"formula": "EuGeTeO6", "space_group": "P312", "property": "relaxed structure and formation energy", "method": {"name": "r²SCAN", "program": "dft", "known_error": "On oxides and halides in our tests, it missed measured formation enthalpies by 0.07 eV per atom and volumes by 1% on average. Its competing phases and elements may have used any of our builds. Put on one zero, their energies agreed within 0.13 meV per atom in nine of ten, but about one magnetic run in fifty ended in another state."}, "notes": ["A learned potential took the relaxation's first steps, and DFT finished it. No distortion of lower symmetry was looked for, except any that an order of spins or orbitals brings, so the crystal may be unstable against one.", "The values with spin–orbit coupling rest on a further run, with no atom moved and the spins started along c. All the others leave it out.", "The hull is built from a list of measured and predicted phases of these elements, in the same method. Most of those were relaxed by a learned potential and then loosely by DFT, which in a few left the potential's cell as it was.", "Our list of phases has no other structure of this formula, so none was compared.", "r²SCAN can make the volume of a compound of divalent Eu 5% too small.", "Going by its formulas, the lowest mixture of competing phases holds more trivalent Eu than the crystal does. r²SCAN binds that ion too weakly, and so puts the crystal too low against that mixture, by up to about 70 meV per atom.", "r²SCAN can choose the wrong magnetic order in a metal."], "caution": "Some of these results are doubtful; see the notes after them.", "values": {"formation_energy_eV_per_atom": -1.947, "energy_above_hull_meV_per_atom": 30, "cohesive_energy_eV_per_atom": 4.77, "band_gap_eV": 0.0, "states_at_fermi_level_per_eV_per_atom": null, "unenhanced_sommerfeld_coefficient_mJ_per_K2_per_mol_of_atoms": null, "density_g_per_cm3": 6.19, "volume_Å3_per_atom": 13.37, "magnetic_order": "antiferromagnetic", "kind_of_order_is_decided_in_this_method": false, "net_moment_μB_per_formula_unit": 0.0, "formation_energy_with_spin_orbit_eV_per_atom": -1.94, "band_gap_with_spin_orbit_eV": 0.0, "states_at_fermi_level_with_spin_orbit_per_eV_per_atom": null, "dimensions_of_bonding": 3, "is_polar": false, "nearest_neighbours_Å": {"Ge–O": 1.91, "Te–O": 1.95, "Eu–O": 2.5}, "neighbours": {"Eu": "6 O at 2.50 Å [EuO₆ octahedron, angles 84 to 97°]", "Ge": "6 O at 1.91 Å [GeO₆ octahedron, angles 81 to 97°]", "Te": "6 O at 1.95 Å [TeO₆ octahedron, angles 79 to 97°]", "O": "1 Ge at 1.91 Å, 1 Te at 1.95 Å (Ge–O–Te 100°) and 1 Eu at 2.50 Å"}, "shortest_distances_of_other_pairs_Å": {"Eu–Ge": 3.97}, "lowest_mixture_of_other_formulas": [{"formula": "Eu2TeO6", "space_group": "P2_12_12_1", "share_of_atoms": 0.5, "formation_energy_eV_per_atom": -2.384, "structure_is_by_analogy": true}, {"formula": "GeO2", "space_group": "P4_2/mnm", "share_of_atoms": 0.25, "formation_energy_eV_per_atom": -1.818, "structure_is_from": "the Materials Project"}, {"formula": "Ge(TeO3)2", "space_group": "P2_1/c", "share_of_atoms": 0.25, "formation_energy_eV_per_atom": -1.324, "structure_is_from": "the Materials Project"}], "energy_above_that_mixture_meV_per_atom": 30}, "structure": {"cell": {"a": 5.112, "c": 5.316}, "sites": [["Eu", "1a", 0, 0, 0], ["Ge", "1d", "1/3", "2/3", 0.5], ["Te", "1f", "2/3", "1/3", 0.5], ["O", "6l", 0.0067, 0.3816, 0.703]], "relaxed_in": "r²SCAN", "before_relaxation": {"source": "a calculated one from the Open Quantum Materials Database", "space_group": "P312", "cell": {"a": 5.082, "c": 5.203}, "sites": [["Eu", "1a", 0, 0, 0], ["Ge", "1d", "1/3", "2/3", 0.5], ["Te", "1f", "2/3", "1/3", 0.5], ["O", "6l", 0.0041, 0.3778, 0.7089]]}}, "notes_on_the_results": {"notes": ["Through its 6 O, Eu shares corners with 6 Ge and 6 Te. Through its 6 O, Ge shares edges with 3 Te, and corners with 6 Eu. Through its 6 O, Te shares edges with 3 Ge, and corners with 6 Eu.", "The formation energy is relative to distorted bcc Eu (antiferromagnetic in r²SCAN), diamond Ge, trigonal Te and O₂ molecules.", "The relaxed crystal is itself among the listed phases, one built by analogy with a form of SrGeTeO₆.", "The magnetic order is undecided, since the lowest states are too close to rank with confidence.", "Any gap is under 0.05 eV, as the valence and conduction bands touch or nearly do. r²SCAN puts europium's filled 4f states too high, which often closes a gap. In that functional the crystal's electrons nearly fill whole bands, so the real one may well be a semiconductor.", "No value is given for the states at the Fermi level or the Sommerfeld coefficient, since the states vary too steeply with energy there for an average to describe them."]}, "run_times": {"relaxation_and_ground_state": ["The learned potential PET-OMat, first guess at the structure, which DFT may not use (9 atoms): 9 s on 4 vCPUs (Intel Xeon).", "r²SCAN single point, 6 runs (spin-polarised): from 15 s (9 atoms, 5×5×5 k-mesh, light settings) to 55 s (18 atoms, 108 k-points, light settings) on 4 vCPUs (Intel Xeon), summing to 2.5 min.", "r²SCAN single point, 5 runs (spin-polarised, light settings): from 16 s (18 atoms, 75 k-points) to 50 s (36 atoms, 48 k-points) on 16 vCPUs (Intel Xeon), summing to 2.2 min.", "r²SCAN relaxation, 5 runs (spin-polarised): from 12 s (9 atoms, 448 k-points, 5 steps) to 71 s (9 atoms, 720 k-points, 4 steps) on 16 vCPUs, summing to 4.0 min.", "r²SCAN single point, 3 runs (9 atoms, spin-polarised, light settings): from 32 s (192 k-points) to 79 s (6×6×6 k-mesh) on 4 vCPUs (Intel Xeon), summing to 2.7 min.", "r²SCAN single point, 2 runs (spin-polarised): 32 s (18 atoms, 500 k-points) and 85 s (9 atoms, 10×10×10 k-mesh) on 16 vCPUs.", "r²SCAN single point with band energies (18 atoms, 500 k-points, bands at 144 k-points, spin-polarised): 2.1 min on 16 vCPUs (Intel Xeon).", "r²SCAN single point with density of states (18 atoms, 108 k-points, 864-point k-mesh for the density of states, spin-polarised): 43 s on 16 vCPUs (Intel Xeon).", "r²SCAN+SOC single point with density of states (18 atoms, 108 k-points, 864-point k-mesh for the density of states): 9.0 min on 16 vCPUs (Intel Xeon).", "Together these used 5.7 vCPU-hours."]}}